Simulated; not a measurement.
{"title": "Au dissolved in OsAl", "series": ["Au in intermetallic compounds, on a host atom's site", "Guests in OsAl, on the Al site", "Guests in OsAl, on the Os site"], "method": "Plane-wave PAW DFT in our DFT code, in a neutral periodic cell of the ideal crystal, of fixed size, at 0 K, with no zero-point energy or spin–orbit coupling. The learned potential PET-MAD-S 1.6 proposed starting structures, and gives none of the values. r²SCAN relaxed them with quicker settings: a 2×2×2 k-mesh, a smearing of 0.2 eV, coarser grids, larger cores for a host's late metals, and plane waves that fade out around 390 eV. r²SCAN's energies are single points at those structures, on a 5×5×5 mesh (interpolated from a coarser one) with that cutoff at 570 eV and a search for lower electronic and magnetic states, and are extrapolated from a smearing of 0.1 eV to none. PBEsol, RPBE and optB86b-vdW gave single points on the coarse mesh, with spin only where r²SCAN has moments and with those structures stretched to each one's own lattice, and take r²SCAN's correction for the mesh.", "definitions": "A solution energy is that of putting one guest atom in the crystal, and is positive where that costs energy. The guest comes from face-centred cubic Au. A removed host atom goes to a reservoir at either of two limits. Each is where the host meets that pure element (hexagonal close-packed Os; face-centred cubic Al) or, if that comes first, where the other element's vacancies cost nothing. Each method has its own limits, which are named as in r²SCAN. These are outer bounds, which ignore antisites, the host's other compounds and any that the guest would form. A relaxation volume is by how much the defect would swell a free crystal, from the cell's pressure. The strain energy is roughly what that swelling would take off the solution energy, and hasn't been taken off. A route's highest saddle includes the making of any vacancy, and so is its activation energy in equilibrium, along its easiest direction. Routes and sites that aren't listed aren't compared, and may be lower.", "known_errors": "These solution energies haven't been checked against measurements. In compounds, activation energies were on average 51% off the measured ones, and 9 of 10 were too high. That misses our mark for the values. In tests, a final mesh 1.6 times as dense moved 9 solution energies by 0.03 eV on average (0.9% of their size, and 0.06 eV at most). Cells of twice the size moved 15 solution energies by 0.05 eV on average (1.4% of their size, and 0.19 eV at most). VASP in our DFT code's place moved 9 solution energies by 0.01 eV on average (0.3% of their size, and 0.03 eV at most).", "doubts": ["Some of these results are doubtful; see the notes after them."], "host": {"name": "OsAl", "structure": "CsCl type", "space_group": "Pm-3m (221)", "r²SCAN lattice constants, Å": [2.998, 2.998, 2.998], "r²SCAN bulk modulus, GPa": 253, "supercell": "108 sites, at least 12.72 Å from their images", "formation energy, eV per atom": {"r²SCAN": -0.44, "PBEsol": -0.35, "RPBE": -0.36, "optB86b-vdW": -0.37}, "r²SCAN mean Bader charges, e": {"Os": -2.29, "Al": 2.29}, "r²SCAN chemical potentials, in eV from the pure elements'": {"Os-rich": {"Os": 0.0, "Al": -0.89}, "Al-rich": {"Os": -0.89, "Al": 0.0}}}, "sites": {"on the Os site": {"solution energy, eV": {"against pure Os": {"r²SCAN": -0.27, "PBEsol": -0.38, "RPBE": -0.18, "optB86b-vdW": -0.26}, "Os-rich": {"r²SCAN": -0.27, "PBEsol": -0.38, "RPBE": -0.18, "optB86b-vdW": -0.26}, "Al-rich": {"r²SCAN": -1.15, "PBEsol": -1.08, "RPBE": -0.91, "optB86b-vdW": -1.0}}, "agreement": "r²SCAN, PBEsol, RPBE and optB86b-vdW put its value against pure Os from -0.38 to -0.18 eV, a spread of 74% of r²SCAN's value.", "in r²SCAN": {"guest's nearest atoms' distances, Å": {"Al": [2.68, 2.68, 2.68, 2.68, 2.68, 2.68, 2.68, 2.68], "Os": [2.99, 2.99, 2.99, 2.99, 2.99, 2.99]}, "guest's Bader charge, e": -1.61, "guest's Bader volume, Å³": 21.6, "guest's moment, μB": 0.0, "relaxation volume, Å³": 3.2, "those distances in the perfect crystal, Å": {"Al": [2.6, 2.6, 2.6, 2.6, 2.6, 2.6, 2.6, 2.6], "Os": [3.0, 3.0, 3.0, 3.0, 3.0, 3.0]}, "guest's distance from the site, Å": 0.0, "largest move of a host atom, Å": 0.08, "strain energy of the fixed cell, eV": 0.01, "atoms around the guest (x y z from it, Å)": "Al 1.55 1.55 1.54; Al 1.55 -1.55 1.54; Al -1.55 -1.55 1.54; Al 1.55 -1.55 -1.54; Al 1.55 1.55 -1.54; Al -1.55 -1.55 -1.54; Al -1.55 1.55 1.54; Al -1.55 1.55 -1.54; Os 0.00 0.00 -2.99; Os 0.00 0.00 2.99; Os 0.00 -2.99 0.00; Os -2.99 0.00 0.00; Os 2.99 0.00 0.00; Os 0.00 2.99 0.00"}}, "on the Al site": {"solution energy, eV": {"against pure Al": {"r²SCAN": 3.11, "PBEsol": 2.72, "RPBE": 2.87, "optB86b-vdW": 2.83}, "Os-rich": {"r²SCAN": 2.23, "PBEsol": 2.02, "RPBE": 2.14, "optB86b-vdW": 2.1}, "Al-rich": {"r²SCAN": 3.11, "PBEsol": 2.72, "RPBE": 2.87, "optB86b-vdW": 2.83}}, "agreement": "r²SCAN, PBEsol, RPBE and optB86b-vdW put its value against pure Al from 2.72 to 3.11 eV, a spread of 13% of r²SCAN's value.", "in r²SCAN": {"guest's nearest atoms' distances, Å": {"Os": [2.63, 2.63, 2.63, 2.63, 2.63, 2.63, 2.63, 2.63], "Al": [3.01, 3.01, 3.03, 3.03, 3.03, 3.03]}, "guest's Bader charge, e": -0.45, "guest's Bader volume, Å³": 15.1, "guest's moment, μB": 0.0, "relaxation volume, Å³": 4.9, "those distances in the perfect crystal, Å": {"Os": [2.6, 2.6, 2.6, 2.6, 2.6, 2.6, 2.6, 2.6], "Al": [3.0, 3.0, 3.0, 3.0, 3.0, 3.0]}, "guest's distance from the site, Å": 0.0, "largest move of a host atom, Å": 0.03, "strain energy of the fixed cell, eV": 0.01, "atoms around the guest (x y z from it, Å)": "Os -1.52 1.52 1.51; Os 1.52 -1.52 -1.51; Os 1.52 1.52 -1.51; Os 1.52 -1.52 1.51; Os -1.52 -1.52 -1.51; Os -1.52 -1.52 1.51; Os 1.52 1.52 1.51; Os -1.52 1.52 -1.51; Al 0.00 0.00 3.01; Al 0.00 0.00 -3.01; Al 3.03 0.00 0.00; Al 0.00 -3.03 0.00; Al 0.00 3.03 0.00; Al -3.03 0.00 0.00"}}}, "compared": {"Os-rich": {"lowest of these sites": {"r²SCAN": "Os site", "PBEsol": "Os site", "RPBE": "Os site", "optB86b-vdW": "Os site"}, "each route's highest saddle over the guest on its lowest site, eV": {"by Os vacancies": {"r²SCAN": 4.34, "PBEsol": 4.38, "RPBE": 3.96, "optB86b-vdW": 4.14}, "by Al vacancies": {"r²SCAN": 8.3, "PBEsol": 8.44, "RPBE": 7.61, "optB86b-vdW": 8.03}}, "lowest of these routes": {"r²SCAN": "by Os vacancies", "PBEsol": "by Os vacancies", "RPBE": "by Os vacancies", "optB86b-vdW": "by Os vacancies"}}, "Al-rich": {"lowest of these sites": {"r²SCAN": "Os site", "PBEsol": "Os site", "RPBE": "Os site", "optB86b-vdW": "Os site"}, "each route's highest saddle over the guest on its lowest site, eV": {"by Os vacancies": {"r²SCAN": 3.45, "PBEsol": 3.67, "RPBE": 3.23, "optB86b-vdW": 3.41}, "by Al vacancies": {"r²SCAN": 10.96, "PBEsol": 10.56, "RPBE": 9.78, "optB86b-vdW": 10.24}}, "lowest of these routes": {"r²SCAN": "by Os vacancies", "PBEsol": "by Os vacancies", "RPBE": "by Os vacancies", "optB86b-vdW": "by Os vacancies"}}}, "notes_on_the_results": {"doubts": ["The route by Os vacancies has doubts, which its own record lists.", "The route by Al vacancies has doubts, which its own record lists."]}, "run_times": ["r²SCAN relaxation of the perfect supercell, in our DFT code (108 atoms): 31 s on 16 vCPUs (AMD EPYC).", "r²SCAN single points at the full cutoff, on the fine mesh with a search for lower electronic states, and on the coarse mesh, in our DFT code, 3 runs (108 atoms): 37 to 42 s each on one H100.", "single points in PBEsol, RPBE, optB86b-vdW, in our DFT code, 3 runs (108 atoms): 11 to 16 s each on one H100.", "relaxations of a reference crystal or molecule in each functional, in our DFT code, 8 runs (1 to 2 atoms): 6 to 31 s each on 8 vCPUs (AMD EPYC, Intel Xeon).", "a search for single sites' forms with the learned potential PET-MAD-S 1.6, which only proposes structures, 2 runs (108 atoms): 55 to 127 s each on 4 vCPUs (Intel Xeon).", "r²SCAN relaxations of one site, in our DFT code, 2 runs (108 atoms): 39 to 45 s each on 8 vCPUs (AMD EPYC 9755)."]}